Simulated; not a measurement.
{"formula": "YScO2Se", "space_group": "P2_1/m", "property": "point defect", "of": {"defect": "Y on Sc's site"}, "method": {"name": "r²SCAN supercell at one k-point, searched from several starting structures in PBEsol, corrected for its size, and set against HSE06's band edges", "program": "VASP 6.6.1, with our DFT code for the band edges and the permittivity, and pydefect 0.10.1 for the correction", "known_error": "This sort of defect wasn't checked systematically, but donors' levels deeper than 0.1 eV were 0.4 eV from measured ones on average, and anion vacancies' 0.6 eV, and localised holes were up to 0.8 eV too deep; formation energies were 0.5 eV off for Schottky and Frenkel pairs, nearly all in halides, and a like calculation of neutral oxygen vacancies was 0.8 eV off."}, "notes": ["Charges from +2 to −2 were calculated, in a supercell of 60 atoms whose images lie 10.1 Å apart. There, at one mean-value k-point, away from Γ, VASP relaxed 16 defect structures with PBEsol, and then, with r²SCAN, the best at each charge that the defect held. A relaxation stops, often at its first step in the second functional, once it is predicted to gain under 4 meV more in the first or 8 meV in the second, and that gain is counted. One that runs out of steps may have up to 50 meV left. The size correction (after Kumagai and Oba) uses a static permittivity of 11 to 21 by axis.", "O₂ is taken as no richer than at 1000 K and 1 bar, and all else is at 0 K.", "The remaining notes are on the crystal's structure and ground state.", "The gap in r²SCAN is typically 20 to 30% too narrow, by our tests."], "caution": "Some of these results are doubtful; see the notes after them.", "values": {"host_band_gap_eV": 3.25, "stable_charges": [1, 0], "transition_levels": [{"charges": "+1/0", "above_valence_band_eV": 0.03, "below_conduction_band_eV": 3.22}], "formation_energy_with_fermi_level_at_valence_band_top_eV": {"+1": 0.04, "0": 0.07}, "formation_energy_with_fermi_level_in_mid_gap_eV": 0.07, "unpaired_electrons": {"+1": 1, "0": 0}}, "structure": {"cell": {"a": 6.378, "b": 3.935, "c": 7.322, "beta": 110.66}, "sites": [["Y", "2e", 0.1879, 0.25, 0.4343], ["Sc", "2e", 0.1562, 0.25, 0.9269], ["O", "2e", 0.9691, 0.25, 0.1038], ["O", "2e", 0.9861, 0.25, 0.6333], ["Se", "2e", 0.5328, 0.25, 0.2551]], "relaxed_in": "r²SCAN", "starting_structure": "a calculated one from the Alexandria database"}, "ground_state": {"method": "r²SCAN", "program": "our DFT code", "energy_above_hull_meV_per_atom": 5, "magnetic_order": "none"}, "notes_on_the_results": {"notes": ["Aligned by the mean electrostatic potential, HSE06's valence-band top lies 0.29 eV below r²SCAN's, and its conduction-band bottom 0.25 eV above r²SCAN's, whose gap is 2.70 eV with the supercell's settings. Unless it is said below, a deep level stays put while those edges move, so its depth changes by that edge's shift.", "At the level (+1/0) the hole is localised on a pair of Se that were 3.92 Å apart, though it is at the point of spreading. Its energy is taken from the orbital that it empties, in the distorted cell with that orbital filled, since r²SCAN would spread it out, and moves with the valence-band top from r²SCAN to HSE06.", "At a charge of 0, it has 4 O at 2.18 to 2.24 Å and 1 Se at 2.78 Å, where Sc had 4 O at 2.04 to 2.11 Å and 1 Se at 2.73 Å. At a charge of +1 the defect has the localised hole. It is shared by two Se, which close from 3.92 to 3.39 Å and hold 35% and 28% of its orbital.", "These energies put the crystal 5 meV per atom above its competing phases of other formulas, which is within the functional's error, so it is taken as level with them, which narrows the chemical potentials' range or fixes them.", "These further numbers aren't settled. The distortion that traps the hole costs 0.62 eV, so that its light would peak at 2.59 eV.", "With the Fermi level at the valence-band top, the formation energy is 3.56 eV at a charge of +2. By these runs that charge is never stable, and in a larger cell the defect may not keep it.", "The level (+1/0) lies so near the valence-band top that the charge +1 may not be stable. An electron that might trap itself beside it wasn't sought. Only the nearest neighbours are listed, so longer bonds may be left out. Where Y has a partly filled d shell, its levels are less sure, since r²SCAN misplaces such a shell. HSE06 often makes so wide a gap too narrow, by a few tenths of an eV or, in the widest, by over 2 eV, so levels may lie further from one edge or both than is given, and one just inside the true gap may be missed. The edges' error also passes into the formation energies of charged states, and of those with a shallow or localised carrier."]}, "run_times": {"this_property": ["Our DFT code, r²SCAN single point (10 atoms, 54 k-points): 9 s on 4 vCPUs (AMD EPYC).", "Our DFT code, HSE06 single point with band energies (10 atoms, 54 k-points, bands at 3 k-points): 46 s on 16 vCPUs (AMD EPYC).", "Our DFT code, r²SCAN single point with band energies (10 atoms, 120 k-points, bands at 4 k-points): 12 s on 4 vCPUs (AMD EPYC).", "Our DFT code, r²SCAN DFPT Γ-point phonons, permittivity and Born charges with their ground state (10 atoms, 54 k-points, further k-points of its own for the field's response): 26 s on 16 vCPUs (AMD EPYC).", "pydefect, finite-size charge corrections, 17 runs: 2 to 6 s each on 4 vCPUs, summing to 41 s.", "Its runs, timed or not, include those on the perfect crystal, and any on an element, but not those behind its hull of competing phases."]}}